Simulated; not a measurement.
{"formula": "CoSe2", "space_group": "Pnnm", "property": "magnetocrystalline anisotropy and orbital moments", "method": {"name": "r²SCAN with spin–orbit coupling, in the projected form, by second variation, summed by tetrahedra, without the spins' canting", "program": "dft", "known_error": "On 20 ferromagnetic metals in our tests, given their measured structures and orders, it had the measured easy direction for 16 and the anisotropy constant within a factor of two for 10, but another order can reverse its sign. r²SCAN has no unique form for spins that can tilt. On 60 random magnets with small cells, in the DFT code but with smearing, older PAW data and coarser k-meshes, the spin–orbit part in its multicollinear form, which we trust less, differed from the projected form's by a median of 21%, and had the other sign for 6."}, "notes": ["The anisotropy field is 2K/M, the magnetic hardness is √(K/μ₀M²), and the bound on the energy product is for a coercivity as large as that field.", "The anisotropy is for 0 K, and includes the dipolar energy. We haven't tested the orbital moments against measurements.", "The remaining notes are on the crystal's structure and ground state.", "Without a U, r²SCAN can turn an insulating sulfide or selenide with moments into a metal, as r²SCAN did GaV₄S₈ in our tests, though most such metals had no gap in HSE06 either.", "r²SCAN can give a metal moments that are too large, or that the real one lacks, and can choose the wrong order."], "structure": {"cell": {"a": 4.854, "b": 5.884, "c": 3.656}, "sites": [["Co", "2a", 0, 0, 0], ["Se", "4g", 0.2058, 0.375, 0]], "relaxed_in": "r²SCAN", "starting_structure": "a calculated one from the Materials Project"}, "values": {"anisotropy_constant_MJ_per_m3": 0.28, "anisotropy_energy_meV_per_magnetic_atom": 0.09, "easy_axis": "b", "hard_axis": "a", "direction_is_clear_of_the_k_point_error": true, "anisotropy_field_T": 3.1, "magnetic_hardness_parameter": 2.64, "bound_on_the_energy_product_kJ_per_m3": 10, "spin_magnetisation_T": 0.22, "orbital_moments_μB": {"spins along b": {"Co": 0.054, "Se": 0.006}, "spins along c": {"Co": 0.055, "Se": 0.004}}}, "ground_state": {"method": "r²SCAN", "program": "dft", "energy_above_hull_meV_per_atom": 0, "magnetic_order": "ferromagnetic"}, "notes_on_the_results": {"notes": ["Spin–orbit coupling is added to the collinear state by second variation. In r²SCAN the spin moments within atomic spheres are Co 1.13, Se −0.04 μB.", "The easiest direction is b. Spins along c cost 0.090 meV per magnetic atom more, and along a, the hardest, 0.132. The barrier between the first two is K = 0.276 MJ/m³, to within about 0.024 from the k-points and how they are summed.", "In meV per magnetic atom, the energy along c less that along b is made of +0.089 from spin–orbit coupling in second variation with smearing, +0.002 from removing the smearing and −0.001 from the dipolar fields between the atoms (without a sample's shape). Half the change in each element's spin–orbit energy is Co +0.022, Se +0.071. That splits what two elements cause together equally between them, and would add up to the first part if second order were exact.", "Orbital moments are means over a site's atoms, projected on orthogonalised (Löwdin) atomic orbitals, in second variation, and positive where parallel to the atom's spin.", "The dipolar part is summed over the spin density of the run without spin–orbit coupling. It leaves out each atom's field on itself, taking an atom to be all the points that lie nearest to it.", "In its projected form, r²SCAN sees the spin density only along the direction that is being tested, so a tilt of the spins away from that direction has no exchange field. Symmetry lets the spins cant when they lie along some of these directions. The projected form leaves out the energy of that canting, which can exceed the whole anisotropy, and reverse its sign.", "The finest k-mesh has 3,456 points. The directions' energies are summed on it by tetrahedra, which have no smearing but converge more slowly with the k-mesh. The density, the spin and orbital moments and the elements' shares have a Gaussian smearing of 0.1 eV. The PAW data and the cutoff, of 561 eV, are the defaults of the DFT code."]}, "run_times": {"this_property": ["r²SCAN single point (6 atoms, 432 k-points, spin-polarised): 35 s on 4 vCPUs (Intel Xeon).", "NumPy and SciPy, dipolar sum over the spin density: 4 s on 4 vCPUs (Intel Xeon).", "r²SCAN single point with force-theorem magnetic anisotropy, continued from the converged state (6 atoms, 432 k-points, 3,456-point k-mesh for the non-self-consistent bands, spin-polarised): 5.6 min on 4 vCPUs (Intel Xeon).", "Together these used 25 vCPU-minutes."]}}